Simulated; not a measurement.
{"formula": "Tl2SrCr2O8", "space_group": "R-3m", "property": "electric field gradients and quadrupole couplings", "method": {"name": "r²SCAN", "program": "dft", "known_error": "In our tests on 74 crystals, 83 quadrupole couplings of various elements lay typically 10% from the measured ones, and within 25% four times in five, though small ones can be far off."}, "notes": ["The gradients are for atoms at rest. Vzz is the tensor's principal value of largest size. A coupling is the size of eQVzz/h, for the isotope's tabulated quadrupole moment Q (Stone, IAEA, INDC(NDS)-0833, 2021). A site's number counts its element's sites in the structure's order.", "Spin–orbit coupling is left out, which can move the gradients at and beside Tl. In our tests it moved some heavy elements' by next to nothing, and Bi's in Bi₂Se₃ by over half.", "We haven't compared a gradient at Tl with measurement, so the known error doesn't cover it.", "The remaining notes are on the crystal's structure and ground state.", "In a chromate or an alkali metal's vanadate, the gap in r²SCAN can be too wide, as four were by 15 to 23% in our tests."], "values": {"sites": {"Tl": {"Vzz_1e21_V_per_m2": -6.13, "asymmetry": 0.0}, "Sr": {"Vzz_1e21_V_per_m2": -10.8, "asymmetry": 0.0, "isotope": "87Sr", "quadrupole_coupling_size_MHz": 79.4, "highest_NQR_line_MHz": 13.2}, "Cr": {"Vzz_1e21_V_per_m2": 0.84, "asymmetry": 0.0, "isotope": "53Cr", "quadrupole_coupling_size_MHz": 3.04, "highest_NQR_line_MHz": 1.52}, "O1": {"Vzz_1e21_V_per_m2": 3.16, "asymmetry": 0.0, "Vzz_axis": "along c (towards a neighbouring Cr)", "isotope": "17O", "quadrupole_coupling_size_MHz": 1.95, "highest_NQR_line_MHz": 0.586}, "O2": {"Vzz_1e21_V_per_m2": 2.97, "asymmetry": 0.4, "Vzz_axis": "towards a neighbouring Cr", "isotope": "17O", "quadrupole_coupling_size_MHz": 1.84, "highest_NQR_line_MHz": 0.535}}}, "structure": {"cell": {"a": 5.695, "c": 21.913}, "sites": [["Tl", "6c", 0, 0, 0.2009], ["Sr", "3a", 0, 0, 0], ["Cr", "6c", 0, 0, 0.3966], ["O", "6c", 0, 0, 0.3222], ["O", "18h", 0.1576, 0.8424, 0.5787]], "relaxed_in": "r²SCAN", "starting_structure": "a calculated one from the Materials Cloud three-dimensional crystals database, as copied in the data set Massive Atomic Diversity"}, "ground_state": {"method": "r²SCAN", "program": "dft", "energy_above_hull_meV_per_atom": 2, "magnetic_order": "none"}, "notes_on_the_results": {"notes": ["By Löwdin's projections, O1's p orbital along the axis of Vzz holds 1.49 electrons, and the two across it 1.61 each on average; O2's p orbital along the axis of Vzz holds 1.50 electrons, and the two across it 1.62 each on average. These counts move charge from anions to cations, so they compare only between sites with like neighbours, and to about 0.03 electron. In our tests an imbalance of under 0.2 electron followed the gradient poorly."]}, "run_times": {"this_property": ["r²SCAN single point with electric field gradients (13 atoms, 196 k-points): 10 s on 4 vCPUs (AMD EPYC).", "r²SCAN single point (13 atoms, 196 k-points): 13 s on 4 vCPUs (AMD EPYC).", "Together these used 92 vCPU-seconds."]}}